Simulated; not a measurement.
{"formula": "BaMg9Au2", "space_group": "I4_1/amd", "property": "relaxed structure and formation energy", "method": {"name": "r²SCAN", "program": "our DFT code", "known_error": "On alloys and other crystals with few anions or none in our tests, it missed measured formation enthalpies by 0.05 eV per atom and volumes by 1.5% on average. Its competing phases and elements may have used any of our builds. Put on one zero, their energies agreed within 0.13 meV per atom in nine of ten, but about one magnetic run in fifty ended in another state."}, "notes": ["A learned potential took the relaxation's first steps, and DFT finished it. No distortion of lower symmetry was looked for, except any that an order of spins or orbitals brings, so the crystal may be unstable against one.", "The values with spin–orbit coupling rest on a further run, with no atom moved. All the others leave it out. In our tests on six compounds, our DFT code and VASP differed by 0.01 eV per atom on average in the coupling's effect on the formation energy.", "The hull is built from a list of measured and predicted phases of these elements, in the same method. Most of those were relaxed by a learned potential and then loosely by DFT, which in a few left the potential's cell as it was.", "In our tests the cohesive energies of 22 transition metals missed by 0.4 eV per atom on average, and a compound carries its elements' errors in proportion.", "The states at the Fermi level are averaged over about 0.1 eV.", "A label such as Mg1 counts that element's sites, in the structure's order.", "The formation energy is relative to bcc Ba, hcp Mg and fcc Au.", "Our list of phases has no other structure of this formula, so none was compared."], "values": {"formation_energy_eV_per_atom": -0.322, "energy_above_hull_meV_per_atom": 0, "cohesive_energy_eV_per_atom": 2.35, "band_gap_eV": 0.0, "states_at_fermi_level_per_eV_per_atom": 0.48, "unenhanced_sommerfeld_coefficient_mJ_per_K2_per_mol_of_atoms": 1.13, "density_g_per_cm3": 4.46, "volume_Å3_per_atom": 23.26, "magnetic_order": "none", "formation_energy_with_spin_orbit_eV_per_atom": -0.332, "band_gap_with_spin_orbit_eV": 0.0, "states_at_fermi_level_with_spin_orbit_per_eV_per_atom": 0.47, "dimensions_of_bonding": 3, "is_polar": false, "nearest_neighbours_Å": {"Mg–Au": 2.85, "Mg–Mg": 2.97, "Ba–Mg": 3.77}, "neighbours": {"Ba": "18 Mg (8 at 3.77, 2 at 3.89 and 8 at 3.93 Å) and 4 Au at 4.18 Å", "Mg1": "8 Mg at 3.15 Å, 4 Au at 3.15 Å and 2 Ba at 3.89 Å", "Mg2": "2 Au at 2.85 and 2.87 Å, 8 Mg at 2.97 to 3.27 Å and 2 Ba at 3.77 and 3.93 Å", "Au": "10 Mg (4 at 2.85, 4 at 2.87 and 2 at 3.15 Å) and 2 Ba at 4.18 Å"}, "lowest_mixture_of_other_formulas": [{"formula": "Ba2Mg17", "space_group": "R-3m", "share_of_atoms": 0.377, "formation_energy_eV_per_atom": -0.068, "structure_is_from": "the Materials Project"}, {"formula": "Mg3Au", "space_group": "P6_3cm", "share_of_atoms": 0.318, "formation_energy_eV_per_atom": -0.434, "structure_is_from": "the Materials Project"}, {"formula": "BaMg4Au2", "space_group": "P4_2/mnm", "share_of_atoms": 0.306, "formation_energy_eV_per_atom": -0.519, "structure_is_from": "Alexandria"}], "energy_above_that_mixture_meV_per_atom": 0}, "structure": {"origin_choice": 2, "cell": {"a": 11.986, "c": 7.77}, "sites": [["Ba", "4a", 0, 0.75, 0.125], ["Mg", "4b", 0, 0.25, 0.375], ["Mg", "32i", 0.124, 0.0499, 0.1958], ["Au", "8d", 0, 0, 0.5]], "relaxed_in": "r²SCAN", "before_relaxation": {"source": "a calculated one from the Alexandria database", "space_group": "I4_1/amd", "origin_choice": 2, "cell": {"a": 12.06, "c": 7.784}, "sites": [["Ba", "4a", 0, 0.75, 0.125], ["Mg", "4b", 0, 0.25, 0.375], ["Mg", "32i", 0.1236, 0.0495, 0.1929], ["Au", "8d", 0, 0, 0.5]]}}, "notes_on_the_results": {"notes": ["The relaxed crystal is itself among the listed phases, one from Alexandria.", "No moments survive from a start with parallel spins."]}, "run_times": {"relaxation_and_ground_state": ["The learned potential PET-MAD, first guess at the structure, which DFT may not use (24 atoms): 8 s on 4 vCPUs (AMD EPYC).", "Our DFT code, r²SCAN single point, 2 runs (24 atoms): 22 s (81 k-points, light settings) and 34 s (3×3×3 k-mesh, spin-polarised) on 4 vCPUs (Intel Xeon).", "Our DFT code, r²SCAN single point, 2 runs (24 atoms): 19 s (160 k-points) and 26 s (81 k-points, spin-polarised, light settings) on 16 vCPUs (Intel Xeon).", "Our DFT code, r²SCAN relaxation, 2 runs (24 atoms): 19 s (160 k-points, 3 steps) and 20 s (81 k-points, 5 steps) on 16 vCPUs (Intel Xeon).", "Our DFT code, r²SCAN single point with band energies (24 atoms, 96 k-points, bands at 51 k-points): 29 s on 16 vCPUs (Intel Xeon).", "Our DFT code, r²SCAN single point with density of states (24 atoms, 45 k-points, 360-point k-mesh for the density of states): 26 s on 16 vCPUs (Intel Xeon).", "Our DFT code, r²SCAN+SOC single point with density of states (24 atoms, 45 k-points, 360-point k-mesh for the density of states): 79 s on 16 vCPUs (Intel Xeon).", "Together these used 62 vCPU-minutes."]}}